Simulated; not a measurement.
{"formula": "V4MnRu", "space_group": "Cmmm", "property": "electric field gradients and quadrupole couplings", "method": {"name": "r²SCAN", "program": "dft", "known_error": "In our tests on 74 crystals, none a known magnet or with a U, 83 quadrupole couplings lay typically 10% from the measured ones, but small ones can be far off, and in four salts with nearly degenerate d orbitals Fe's Mössbauer splittings were mostly 1.6 to 3 times too large."}, "notes": ["The gradients are for atoms at rest. Vzz is the tensor's principal value of largest size. A coupling is the size of eQVzz/h, for the isotope's tabulated quadrupole moment Q (Stone, IAEA, INDC(NDS)-0833, 2021). A site's number counts its element's sites in the structure's order.", "The gradients are those of the magnetic state, whose order, uneven filling of the orbitals or slight distortion can give a site a gradient or an asymmetry that the structure's symmetry forbids. Where it makes a site's atoms differ, the largest is given. An NQR line leaves out the hyperfine field of that order, which would split it.", "The remaining notes are on the crystal's structure and ground state.", "r²SCAN can give a metal moments that are too large, or that the real one lacks, and can choose the wrong order."], "caution": "Some of these results are doubtful; see the notes after them.", "structure": {"cell": {"a": 4.173, "b": 8.96, "c": 4.163}, "sites": [["V", "4i", 0, 0.3331, 0], ["V", "4j", 0, 0.1646, 0.5], ["Mn", "2a", 0, 0, 0], ["Ru", "2c", 0.5, 0, 0.5]], "relaxed_in": "r²SCAN", "starting_structure": "a calculated one from the Alexandria database"}, "values": {"sites": {"V1": {"Vzz_1e21_V_per_m2": 0.92, "asymmetry": 0.09, "Vzz_axis": "along b", "isotope": "51V", "quadrupole_coupling_size_MHz": 1.16, "highest_NQR_line_MHz": 0.249}, "V2": {"Vzz_1e21_V_per_m2": 0.98, "asymmetry": 0.2, "Vzz_axis": "along b", "isotope": "51V", "quadrupole_coupling_size_MHz": 1.24, "highest_NQR_line_MHz": 0.264}, "Mn": {"Vzz_1e21_V_per_m2": -1.38, "asymmetry": 0.09, "isotope": "55Mn", "quadrupole_coupling_size_MHz": 11.0, "highest_NQR_line_MHz": 3.3}, "Ru": {"Vzz_1e21_V_per_m2": -2.31, "asymmetry": 0.09, "isotope": "101Ru", "quadrupole_coupling_size_MHz": 25.7, "highest_NQR_line_MHz": 7.69}}}, "ground_state": {"method": "r²SCAN", "program": "dft", "energy_above_hull_meV_per_atom": 42, "magnetic_order": "antiferromagnetic"}, "notes_on_the_results": {"notes": ["By Löwdin's projections, V1's d orbitals hold 3.96 electrons, and dxy + dx²−y² − (dxz + dyz)/2 − dz² is +0.01, with z along the axis of Vzz; V2's d orbitals hold 3.95 electrons, and dxy + dx²−y² − (dxz + dyz)/2 − dz² is 0.00, with z along the axis of Vzz. These counts move charge from anions to cations, so they compare only between sites with like neighbours, and to about 0.03 electron. A positive imbalance makes Vzz more positive, but uneven p orbitals, which aren't counted, often outweigh it.", "At Mn and Ru, a coarser mesh of k-points may change the gradient by up to a quarter, or by 0.04 × 10²¹ V/m² where it is small."]}, "run_times": {"this_property": ["r²SCAN single point with electric field gradients, 2 runs (12 atoms, spin-polarised): 29 s (576 k-points) and 42 s (1,210 k-points) on 16 vCPUs (AMD EPYC).", "r²SCAN single point (12 atoms, 576 k-points, spin-polarised): 40 s on 16 vCPUs (AMD EPYC).", "Together these used 30 vCPU-minutes."]}}